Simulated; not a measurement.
{"formula": "CsAgO2", "space_group": "Cmcm", "property": "orbital make-up of the electronic states", "method": {"name": "r²SCAN, with Löwdin's projections of the states", "program": "our DFT code", "known_error": "In our tests on 61 crystals, our DFT code and VASP agreed within 0.05 eV on a centre and 1 point on a share nine times in ten, but another choice of orbitals often changes a share by 10 to 60% of itself, and typically moves a centre by 0.1 eV, or by 0.3 for an early metal's d and 0.7 for a metal's p."}, "notes": ["Our DFT code projects the states on free atoms' orbitals, made orthogonal by Löwdin's method, and our own script averages over energy, so counts and shares are approximate.", "A shell's centre is the mean energy of the middle 80% of its filled states, over all its element's atoms, and its marks are the means around their 10% and 90% points. Its count includes its share of the bonds, so a formally empty shell has one too.", "What a shell has below the lowest energy that is counted, as in the 2s bands of N, O and F, is left out, so its count can be short.", "Energies are from the valence-band top, and states are counted down to −12 eV, or −17 for Cs 5p. A shell may have gaps between its marks, so its centre is a mean and needn't be a level. Weight in a distant band can pull a mark far out, and the centre too.", "The shares of the highest filled and the lowest empty state are means over any states that are degenerate with them. Those within 0.3 eV can differ, since a flatter band nearby can outweigh that state.", "The rest of the states lies in shells that aren't named, such as most elements' outer s, or in no orbital, as between the atoms. Most metals' empty p shells aren't projected on, so their neighbours' counts and shares take in part of that weight.", "The empty d shell of Cs isn't projected on, so the other atoms' shares take in part of that weight.", "These states are calculated without spin–orbit coupling, which would split Cs 5p.", "The remaining notes are on the crystal's structure and ground state.", "In our tests on oxides and fluorides of Cu or Ag that is beyond divalent, the gap in r²SCAN was typically 45 to 65% narrower than HSE06's, which may itself be too wide."], "structure": {"cell": {"a": 5.099, "b": 12.719, "c": 5.965}, "sites": [["Cs", "4c", 0, 0.1956, 0.25], ["Ag", "4c", 0, 0.4976, 0.25], ["O", "8f", 0, 0.395, 0.5048]], "relaxed_in": "r²SCAN", "starting_structure": "a calculated one from the Materials Project"}, "values": {"filled_shells": {"Cs 5p": {"electrons_per_atom": 5.9, "centre_eV": -7.28, "lower_mark_eV": -7.6, "upper_mark_eV": -6.3}, "Ag 4d": {"electrons_per_atom": 9.0, "centre_eV": -4.21, "lower_mark_eV": -5.8, "upper_mark_eV": -1.5}, "O 2p": {"electrons_per_atom": 5.0, "centre_eV": -2.05, "lower_mark_eV": -5.5, "upper_mark_eV": -0.4}}, "shares_within_0.3_eV_of_the_valence_band_top_percent": {"O 2p": 78, "Ag 4d": 19, "the rest": 3}, "shares_within_0.3_eV_of_the_conduction_band_bottom_percent": {"O 2p": 59, "Ag 4d": 34, "the rest": 7}, "shares_of_the_highest_filled_state_percent": {"O 2p": 79, "Ag 4d": 18, "the rest": 3}, "shares_of_the_lowest_empty_state_percent": {"O 2p": 55, "Ag 4d": 34, "the rest": 11}}, "ground_state": {"method": "r²SCAN", "program": "our DFT code", "energy_above_hull_meV_per_atom": 0, "magnetic_order": "none"}, "notes_on_the_results": {"notes": ["The highest energy at which Cs 5p holds most of the states is −6.87 eV, and the next band begins 0.60 eV above that."]}, "run_times": {"this_property": ["Our DFT code, r²SCAN single point with density of states (8 atoms, 180 k-points, 1,440-point k-mesh for the density of states): 11 s on 16 vCPUs (AMD EPYC)."]}}